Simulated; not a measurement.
{"material": "P-6m2 TaN(10-11) on R-3m Bi₄Se₃(0001)", "family": "joints between two conductors", "design": {"substrate": "Bi4Se3", "film": "TaN P-6m2", "fit": 1}, "method": "One abrupt interface between two stoichiometric slabs in vacuum, at 0 K, with the film strained to the substrate. Indices are on the axes of each space group's standard setting. Each crystal was relaxed beforehand in r²SCAN+rVV10 in VASP. The learned potential PET-MAD ranked its faces and endings, and with D3 chose the arrangement, and but for magnetic metals and some other magnets set the film's thinning and inner displacements and each slab's far face, which DFT holds as they are. r²SCAN+rVV10 in our DFT code (PAW, 480 eV, dipole correction) relaxed up to 6 Å on each side of the interface, and the same atoms of each slab alone, for up to three pairs of endings. The values are those of the pair with the highest work of separation less the cost of its two cuts, which is the potential's less what the bare slabs gain in DFT.", "check_against_measurements": {"summary": "The works were compared with published values for 30 pairs. The 6 pairs of solid elements, whose values rest on estimated surface energies, were 0.27 J/m² off (root mean square), but the 24 of a metal on a carbide, nitride or boride, mostly measured as liquid drops and then raised by 28% (the median by which the solid metals' calculated surface energies exceed their liquids' measured surface tensions), were 1.3 J/m² too high on average, and their differences hardly beat predicting none (1.15 against 1.26 J/m²). The work functions of 41 faces, nearly all of elements, were 0.31 eV off, and 0.11 eV too low on average. Works between other compounds, and the distance, are unchecked. About a fifth of the library was added after this comparison: most of its magnets, ordered alloys and semimetals, every crystal of over 24 atoms, and those with Pr, Nd or a noble gas.", "properties": {"work of separation": {"bar": "missed, with an error in a change of 1.18 J/m², against a bar of 0.45 and 1.44 for predicting no change", "least_change_taken_as_resolved": "1.45 J/m²"}, "contact potential": {"bar": "missed, with an error in a change of 0.41 eV, against a bar of 0.30 and 0.82 for predicting no change", "least_change_taken_as_resolved": "0.45 eV"}}}, "warnings": ["Nothing tests how far the two crystals would react in time, or whether this interface could be grown. Other faces, endings or oxygen contents can give very different values."], "caution": "Some of these results are doubtful; see the notes after them.", "substrate": {"formula": "Bi4Se3", "space_group": "R-3m", "lattice_lengths_A": [4.275, 4.275, 40.73], "face": "(0001)", "cells_in_the_ending": 1, "outer_planes_before_relaxing": "Se, Bi at 1.5 Å", "on_the_relaxed_bare_face": "each element's outermost atom lies at a depth of 0.0 Å for Se and 1.5 Å for Bi", "bare_work_function_eV": 5.01}, "film": {"formula": "TaN", "space_group": "P-6m2", "lattice_lengths_A": [2.931, 2.931, 2.881], "face": "(10-11)", "cells_in_the_ending": 1, "outer_planes_before_relaxing": "Ta, N at 0.3 Å, Ta at 1.9 Å, N at 2.2 Å", "on_the_relaxed_bare_face": "each element's outermost atom lies at a depth of 0.0 Å for Ta and 0.4 Å for N", "note": "The lattice lengths are the unstrained crystal's, and the bare levels the strained film's.", "bare_work_function_eV": 4.73}, "fit": "6 cells of TaN(10-11) on 4 of Bi₄Se₃(0001), with [10-1-2] along [10-10], in 63.3 Å² and 112 atoms; the film is strained by −2.8% and −3.6% in the plane and +1.8% along its normal", "values": {"work_of_separation_J_per_m2": 2.91, "shortest_distance_across_A": 2.57, "contact_potential_eV": -0.28}, "standard_errors": {}, "definitions": {"work_of_separation_J_per_m2": "The energy to part the interface into two relaxed slabs, with the film still strained.", "shortest_distance_across_A": "The shortest distance between an atom of the substrate and one of the film.", "contact_potential_eV": "The film's work function less the substrate's, on the bare faces that join."}, "search": ["the learned potential PET-MAD, with D3's dispersion, relaxed 32 placings of 2 pairs of endings, and has a work of separation of 2.79 J/m² for this one", "Bi₄Se₃ ends, before relaxing and in one cell of its face, in Se, Bi at 1.5 Å", "TaN ends, before relaxing and in one cell of its face, in Ta, N at 0.3 Å, Ta at 1.9 Å, N at 2.2 Å"], "other_endings": ["in the same DFT with Bi₄Se₃ ending in Bi, Bi at 1.7 Å, which ranks 1.32 J/m² behind: contact potential +0.30 eV and work of separation 1.59 J/m², with a bare work function of 4.43 eV for Bi₄Se₃ and Ta–Bi nearest across (its joined cell's furthest atom, of Bi, moved 0.33 Å)"], "bonding": "shortest distance across 2.57 Å (Ta–Se, the film's atom first); contacts within 1.17 times their covalent radii and 0.7 Å of both atoms' shortest: Ta–Se 12.6 per nm² at 2.57–2.73 Å, Ta–Bi 4.7 per nm² at 3.02–3.18 Å", "structure": {"cell_A": [[0.0, 7.404, 0.0], [-8.55, 0.0, 0.0], [0.0, 0.0, 38.4]], "symbols": "Bi Bi Se Bi Se Bi Se Bi Bi Se Bi Se Bi Se Bi Bi Se Bi Se Bi Se Bi Bi Se Bi Se Bi Se N Ta N Ta N Ta N Ta N Ta N Ta N Ta N Ta N Ta N Ta N Ta N Ta N Ta N Ta N Ta N Ta N Ta N Ta N Ta N Ta N Ta N Ta N Ta N Ta N Ta N Ta N Ta N Ta N Ta N Ta N Ta N Ta N Ta N Ta N Ta N Ta N Ta N Ta N Ta N Ta N Ta N Ta", "substrate_atoms": 28, "positions_from_the_learned_potential_A": [[-2.14, 1.23, 6.52], [-6.41, 3.7, 8.26], [-4.27, 2.47, 10.86], [-2.14, 1.23, 12.36], [-4.18, 7.33, 14.21], [-4.69, 1.77, 17.51], [-1.81, 1.03, 17.86], [-4.27, 4.94, 6.52], [-8.55, 0.0, 8.26], [-6.41, 6.17, 10.86], [-4.27, 4.94, 12.36], [-6.52, 3.62, 14.14], [-5.91, 4.93, 17.47], [-3.13, 4.63, 17.91], [-6.41, 1.23, 6.52], [-2.14, 3.7, 8.26], [-8.55, 2.47, 10.86], [-6.41, 1.23, 12.36], [-8.55, 0.06, 14.22], [-8.51, 2.58, 15.77], [-7.26, 0.73, 17.83], [-8.55, 4.94, 6.52], [-4.27, 0.0, 8.26], [-2.14, 6.17, 10.86], [-8.55, 4.94, 12.36], [-2.1, 3.75, 14.26], [-2.12, 6.33, 15.74], [-0.15, 4.75, 17.86], [-1.69, 1.4, 31.88], [-0.26, 2.91, 31.64], [-1.69, 3.44, 30.02], [-1.69, 1.32, 29.72], [-0.27, 1.82, 28.08], [-1.69, 3.4, 27.78], [-0.27, 3.89, 26.18], [-0.27, 1.78, 25.85], [-1.69, 2.26, 24.25], [-0.27, 3.85, 23.92], [-0.27, 0.62, 22.32], [-1.68, 2.22, 21.96], [-0.26, 2.68, 20.42], [-7.37, 4.29, 20.04], [-3.12, 5.1, 31.88], [-1.69, 6.61, 31.64], [-3.12, 7.14, 30.02], [-3.12, 5.02, 29.72], [-1.69, 5.52, 28.08], [-3.12, 7.1, 27.78], [-1.69, 0.19, 26.18], [-1.69, 5.48, 25.85], [-3.11, 5.97, 24.25], [-1.69, 0.15, 23.91], [-1.69, 4.33, 22.32], [-3.11, 5.92, 21.96], [-1.69, 6.4, 20.42], [-0.26, 0.58, 19.94], [-4.54, 1.4, 31.88], [-3.11, 2.91, 31.64], [-4.54, 3.44, 30.02], [-4.54, 1.32, 29.72], [-3.12, 1.82, 28.08], [-4.54, 3.4, 27.78], [-3.12, 3.89, 26.18], [-3.12, 1.78, 25.85], [-4.54, 2.26, 24.26], [-3.11, 3.85, 23.92], [-3.11, 0.63, 22.32], [-4.54, 2.22, 21.99], [-3.11, 2.69, 20.47], [-1.68, 4.29, 19.97], [-5.97, 5.1, 31.88], [-4.54, 6.61, 31.64], [-5.97, 7.14, 30.02], [-5.97, 5.02, 29.72], [-4.54, 5.52, 28.08], [-5.97, 7.1, 27.78], [-4.54, 0.19, 26.18], [-4.54, 5.48, 25.85], [-5.97, 5.97, 24.26], [-4.54, 0.14, 23.92], [-4.54, 4.33, 22.32], [-5.96, 5.92, 21.98], [-4.54, 6.4, 20.45], [-3.15, 0.61, 20.01], [-7.39, 1.4, 31.88], [-5.96, 2.91, 31.64], [-7.39, 3.44, 30.02], [-7.39, 1.32, 29.72], [-5.97, 1.82, 28.08], [-7.39, 3.4, 27.78], [-5.97, 3.89, 26.18], [-5.97, 1.78, 25.85], [-7.39, 2.26, 24.26], [-5.97, 3.85, 23.92], [-5.97, 0.63, 22.33], [-7.4, 2.21, 21.98], [-5.98, 2.69, 20.5], [-4.56, 4.27, 20.03], [-0.27, 5.1, 31.88], [-7.39, 6.61, 31.64], [-0.27, 7.14, 30.02], [-0.27, 5.02, 29.72], [-7.39, 5.52, 28.08], [-0.27, 7.1, 27.78], [-7.39, 0.19, 26.18], [-7.39, 5.48, 25.85], [-0.27, 5.97, 24.25], [-7.39, 0.15, 23.92], [-7.39, 4.33, 22.32], [-0.27, 5.92, 21.96], [-7.39, 6.39, 20.45], [-5.95, 0.59, 20.05]], "relaxed_positions_A": [[-2.14, 1.23, 6.52], [-6.41, 3.7, 8.26], [-4.27, 2.47, 10.86], [-2.14, 1.23, 12.36], [-4.19, 7.33, 14.27], [-4.79, 1.99, 17.46], [-1.86, 0.99, 17.89], [-4.27, 4.94, 6.52], [-8.55, 0.0, 8.26], [-6.41, 6.17, 10.86], [-4.27, 4.94, 12.36], [-6.52, 3.62, 14.15], [-5.93, 4.92, 17.44], [-3.12, 4.61, 17.9], [-6.41, 1.23, 6.52], [-2.14, 3.7, 8.26], [-8.55, 2.47, 10.86], [-6.41, 1.23, 12.36], [-8.51, 0.05, 14.22], [-8.5, 2.53, 15.76], [-7.23, 0.66, 17.83], [-8.55, 4.94, 6.52], [-4.27, 0.0, 8.26], [-2.14, 6.17, 10.86], [-8.55, 4.94, 12.36], [-2.09, 3.74, 14.28], [-2.11, 6.32, 15.71], [-0.14, 4.7, 17.86], [-1.71, 1.43, 31.97], [-0.28, 2.94, 31.72], [-1.71, 3.47, 30.1], [-1.71, 1.35, 29.8], [-0.29, 1.85, 28.16], [-1.71, 3.43, 27.87], [-0.29, 3.93, 26.26], [-0.29, 1.81, 25.93], [-1.71, 2.31, 24.31], [-0.29, 3.89, 23.99], [-0.29, 0.68, 22.37], [-1.71, 2.27, 22.04], [-0.28, 2.72, 20.49], [-7.4, 4.35, 20.11], [-3.14, 5.13, 31.97], [-1.71, 6.64, 31.72], [-3.14, 7.17, 30.1], [-3.14, 5.06, 29.8], [-1.71, 5.56, 28.16], [-3.14, 7.13, 27.87], [-1.71, 0.22, 26.26], [-1.71, 5.51, 25.93], [-3.14, 6.01, 24.31], [-1.71, 0.19, 23.99], [-1.71, 4.38, 22.36], [-3.14, 5.97, 22.03], [-1.71, 6.44, 20.49], [-0.29, 0.63, 20.03], [-4.56, 1.43, 31.97], [-3.13, 2.94, 31.72], [-4.56, 3.47, 30.1], [-4.56, 1.35, 29.8], [-3.14, 1.85, 28.16], [-4.56, 3.43, 27.87], [-3.14, 3.93, 26.26], [-3.14, 1.81, 25.93], [-4.56, 2.3, 24.31], [-3.14, 3.89, 23.99], [-3.14, 0.68, 22.37], [-4.56, 2.27, 22.06], [-3.14, 2.74, 20.53], [-1.7, 4.34, 20.07], [-5.99, 5.13, 31.97], [-4.56, 6.64, 31.72], [-5.99, 7.17, 30.1], [-5.99, 5.06, 29.8], [-4.56, 5.56, 28.16], [-5.99, 7.13, 27.87], [-4.56, 0.22, 26.26], [-4.56, 5.51, 25.93], [-5.99, 6.01, 24.31], [-4.56, 0.19, 24.0], [-4.56, 4.38, 22.37], [-5.98, 5.98, 22.05], [-4.56, 6.45, 20.5], [-3.16, 0.67, 20.07], [-7.41, 1.43, 31.97], [-5.98, 2.94, 31.72], [-7.41, 3.47, 30.1], [-7.41, 1.35, 29.8], [-5.99, 1.85, 28.16], [-7.41, 3.43, 27.87], [-5.99, 3.93, 26.26], [-5.99, 1.81, 25.93], [-7.41, 2.3, 24.31], [-5.99, 3.89, 24.0], [-5.99, 0.68, 22.38], [-7.42, 2.26, 22.05], [-6.0, 2.74, 20.55], [-4.59, 4.32, 20.08], [-0.29, 5.13, 31.97], [-7.41, 6.64, 31.72], [-0.29, 7.17, 30.1], [-0.29, 5.06, 29.8], [-7.41, 5.56, 28.16], [-0.29, 7.13, 27.87], [-7.41, 0.22, 26.26], [-7.41, 5.51, 25.93], [-0.29, 6.01, 24.31], [-7.41, 0.19, 23.99], [-7.42, 4.38, 22.37], [-0.29, 5.98, 22.04], [-7.41, 6.44, 20.52], [-5.97, 0.66, 20.09]], "largest_force_eV_per_A": 0.055}, "notes_on_the_results": {"warnings": ["Bi₄Se₃ has few states at its Fermi level, which its faces, strain or doping can therefore move, and it's calculated without spin–orbit coupling.", "The joined cell has rearranged, moving an atom of Bi in Bi₄Se₃ by 1.9 Å, and another search could end elsewhere.", "The crystals have begun to react or mix, and the values include that. These atoms have lost at least half of their shortest bonds to their own crystal, and are bonded to the other: 1 Bi of Bi₄Se₃ (from Se to Ta).", "In the joined cell, through much of the slab of Bi₄Se₃, some distances between neighbours have changed by about 0.3 Å beyond any strain, so it may no longer have the structure that is named."]}, "run_times": ["structure search with the learned potential PET-MAD and D3 (112 atoms): 235 s on 16 vCPUs (AMD EPYC).", "r²SCAN+rVV10 relaxation of a slab in our DFT code, 5 runs (28 to 112 atoms): 17 to 296 s each on 16 vCPUs (AMD EPYC).", "r²SCAN+rVV10 single point of a slab in our DFT code, 2 runs (112 atoms): 352 to 404 s each on 60 vCPUs (Intel Xeon).", "r²SCAN+rVV10 single point of a slab in our DFT code, 3 runs (28 to 84 atoms): 32 to 263 s each on 16 vCPUs (AMD EPYC, Intel Xeon)."]}